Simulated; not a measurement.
{"formula": "CaLa3Fe4O12", "space_group": "Pm", "property": "electric field gradients and quadrupole couplings", "method": {"name": "r²SCAN+U (U = 2.5 eV on Fe)", "program": "dft", "known_error": "In our tests on 74 crystals, none a known magnet or with a U, 83 quadrupole couplings lay typically 10% from the measured ones, but small ones can be far off, and in four salts with nearly degenerate d orbitals Fe's Mössbauer splittings were mostly 1.6 to 3 times too large."}, "notes": ["The gradients are for atoms at rest. Vzz is the tensor's principal value of largest size. A coupling is the size of eQVzz/h, for the isotope's tabulated quadrupole moment Q (Stone, IAEA, INDC(NDS)-0833, 2021). A site's number counts its element's sites in the structure's order.", "The gradients are those of the magnetic state, whose order, uneven filling of the orbitals or slight distortion can give a site a gradient or an asymmetry that the structure's symmetry forbids. Where it makes a site's atoms differ, the largest is given. An NQR line leaves out the hyperfine field of that order, which would split it.", "The remaining notes are on the crystal's structure and ground state.", "r²SCAN+U can choose the wrong magnetic order, or give one to a crystal that really has none."], "caution": "The crystal's structure or ground state is in some doubt; see the notes after the results.", "structure": {"cell": {"a": 5.494, "b": 7.836, "c": 5.514, "beta": 89.35}, "sites": [["Ca", "1a", 0.0026, 0, -0.0059], ["La", "1a", 0.487, 0, 0.5024], ["La", "1b", 0.4968, 0.5, 0.5621], ["La", "1b", 0.986, 0.5, 0.0605], ["Fe", "2c", 0.4921, 0.2444, 0.0316], ["Fe", "2c", 0.9921, 0.2453, 0.5317], ["O", "1a", 0.5747, 0, 0.0446], ["O", "1a", 0.9208, 0, 0.5572], ["O", "1b", 0.0609, 0.5, 0.5179], ["O", "1b", 0.4218, 0.5, 0.0262], ["O", "2c", 0.2086, 0.2072, 0.2475], ["O", "2c", 0.2768, 0.216, 0.7473], ["O", "2c", 0.7095, 0.2881, 0.3153], ["O", "2c", 0.7706, 0.2912, 0.8115]], "relaxed_in": "r²SCAN+U (U = 2.5 eV on Fe)", "starting_structure": "a calculated one from the Materials Project"}, "values": {"sites": {"Ca": {"Vzz_1e21_V_per_m2": -2.42, "asymmetry": 0.03, "isotope": "43Ca", "quadrupole_coupling_size_MHz": 2.39, "highest_NQR_line_MHz": 0.512}, "La1": {"Vzz_1e21_V_per_m2": -8.95, "asymmetry": 0.38, "Vzz_axis": "at 42° to its shortest bond (to O)", "isotope": "139La", "quadrupole_coupling_size_MHz": 44.6, "highest_NQR_line_MHz": 9.42}, "La2": {"Vzz_1e21_V_per_m2": -9.06, "asymmetry": 0.7, "Vzz_axis": "at 39° to its shortest bond (to O)", "isotope": "139La", "quadrupole_coupling_size_MHz": 45.1, "highest_NQR_line_MHz": 9.17}, "La3": {"Vzz_1e21_V_per_m2": -11.8, "asymmetry": 0.31, "Vzz_axis": "at 39° to its shortest bond (to O)", "isotope": "139La", "quadrupole_coupling_size_MHz": 58.6, "highest_NQR_line_MHz": 12.4}, "Fe1": {"Vzz_1e21_V_per_m2": 1.7, "asymmetry": 0.26}, "Fe2": {"Vzz_1e21_V_per_m2": 2.28, "asymmetry": 0.32}, "O1": {"Vzz_1e21_V_per_m2": 5.25, "asymmetry": 0.23, "isotope": "17O", "quadrupole_coupling_size_MHz": 3.25, "highest_NQR_line_MHz": 0.966}, "O2": {"Vzz_1e21_V_per_m2": 5.35, "asymmetry": 0.14, "isotope": "17O", "quadrupole_coupling_size_MHz": 3.31, "highest_NQR_line_MHz": 0.99}, "O3": {"Vzz_1e21_V_per_m2": 4.83, "asymmetry": 0.23, "isotope": "17O", "quadrupole_coupling_size_MHz": 2.99, "highest_NQR_line_MHz": 0.887}, "O4": {"Vzz_1e21_V_per_m2": 4.88, "asymmetry": 0.18, "isotope": "17O", "quadrupole_coupling_size_MHz": 3.02, "highest_NQR_line_MHz": 0.9}, "O5": {"Vzz_1e21_V_per_m2": 7.54, "asymmetry": 0.2, "isotope": "17O", "quadrupole_coupling_size_MHz": 4.67, "highest_NQR_line_MHz": 1.39}, "O6": {"Vzz_1e21_V_per_m2": 5.1, "asymmetry": 0.1, "isotope": "17O", "quadrupole_coupling_size_MHz": 3.16, "highest_NQR_line_MHz": 0.945}, "O7": {"Vzz_1e21_V_per_m2": 4.85, "asymmetry": 0.43, "isotope": "17O", "quadrupole_coupling_size_MHz": 3.0, "highest_NQR_line_MHz": 0.871}, "O8": {"Vzz_1e21_V_per_m2": 7.11, "asymmetry": 0.12, "isotope": "17O", "quadrupole_coupling_size_MHz": 4.4, "highest_NQR_line_MHz": 1.32}}}, "ground_state": {"method": "r²SCAN+U", "program": "dft", "energy_above_hull_meV_per_atom": 10, "magnetic_order": "antiferromagnetic"}, "notes_on_the_results": {"notes": ["At Ca, Fe1, Fe2, O1, O2, O3, O4, O5, O6, O7 and O8, a coarser mesh of k-points may change the gradient by up to a quarter, or by 0.04 × 10²¹ V/m² where it is small.", "The remaining notes are on the crystal's structure and ground state.", "The electrons with a U may settle in several states, and this is the lowest that a search found in this cell.", "The ground state's Fermi level lies about 0.4 eV below a gap of about 1.6 eV, with 2 holes between them for every 40 atoms. A functional without exact exchange, or a high symmetry, can spread out a carrier that the real crystal traps.", "The crystal comes out as a metal with its U, which suits insulators: a U favours moments, and an order of charges or orbitals that would open a gap can be missed."]}, "run_times": {"this_property": ["r²SCAN+U single point with electric field gradients, 2 runs (40 atoms, spin-polarised): 1.8 min (108 k-points) and 3.6 min (224 k-points) on 16 vCPUs (AMD EPYC)."]}}